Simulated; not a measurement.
{"material": "amorphous Hf₆₃Ti₂₇Ta₁₀ oxide", "nominal_atomic_percent": {"Hf": 20.66, "O": 67.21, "Ta": 3.28, "Ti": 8.85}, "how_its_cells_were_made": "The learned potential PET-MAD-S 1.6 cooled 6 melts of about 100 atoms (starting temperature 3900 to 4400 K) at 85 to 97 K/ps, with its pressure corrected to DFT's, to 45% of their starting temperature, and then to 300 K in a few ps. VASP, in r²SCAN+rVV10 without spin, then relaxed each glass's atoms and volume at 0 K. Springs kept the hot anions from pairing. So fast a quench leaves more disorder than a real glass has, and the composition may really crystallise or unmix.", "cell": "Number 4 of 6. One cell's values scatter about the glass's.", "atoms_in_the_cell": {"Hf": 21, "O": 68, "Ta": 4, "Ti": 8}, "structure": {"method": "A learned potential's quench, last relaxed in r²SCAN+rVV10 by our DFT code.", "cubic_cell_side_angstrom": 10.609, "positions_angstrom": {"Hf": [[2.25, 7.35, 0.6], [4.02, 6.55, 7.69], [4.41, 10.22, 2.19], [4.55, 5.12, 0.23], [8.86, 7.56, 5.75], [6.24, 4.97, 4.88], [9.19, 4.98, 3.06], [7.12, 5.5, 7.83], [7.02, 1.93, 4.21], [9.29, 3.76, 6.15], [7.66, 1.2, 0.3], [6.93, 2.16, 7.79], [3.95, 2.7, 2.97], [1.84, 3.92, 5.46], [1.88, 4.27, 8.65], [1.4, 0.86, 8.66], [7.49, 9.22, 8.38], [9.24, 4.34, 10.29], [5.64, 9.88, 5.35], [7.55, 7.17, 0.38], [8.42, 9.97, 2.86]], "O": [[4.89, 6.26, 3.93], [2.41, 2.3, 7.4], [5.84, 6.69, 1.32], [3.68, 0.03, 5.89], [5.05, 0.96, 3.6], [6.33, 9.43, 2.43], [1.7, 9.71, 7.67], [8.41, 3.77, 8.26], [0.26, 7.51, 1.31], [8.33, 5.53, 6.0], [5.61, 0.33, 0.26], [3.29, 5.92, 1.39], [4.54, 8.71, 3.8], [2.92, 5.98, 9.5], [4.93, 1.97, 8.17], [0.91, 10.58, 5.32], [5.56, 6.03, 6.53], [3.85, 3.16, 5.31], [10.44, 4.35, 1.5], [2.21, 7.71, 2.67], [0.53, 1.55, 1.84], [3.64, 1.37, 1.36], [7.48, 10.57, 4.67], [9.09, 2.46, 0.11], [3.86, 8.31, 8.69], [1.45, 8.13, 4.85], [10.46, 1.04, 7.37], [2.54, 10.33, 3.06], [7.75, 0.58, 8.84], [10.58, 9.69, 2.37], [2.0, 2.24, 4.1], [2.84, 5.05, 7.05], [7.53, 1.29, 2.36], [7.63, 7.42, 7.45], [10.36, 7.13, 7.12], [8.42, 1.87, 6.13], [9.68, 0.97, 3.98], [6.34, 8.56, 9.92], [6.46, 2.63, 9.88], [9.05, 8.37, 9.74], [2.45, 3.63, 1.97], [9.55, 9.03, 4.47], [10.55, 4.03, 4.56], [0.64, 10.5, 10.25], [3.42, 0.48, 9.47], [5.57, 5.76, 9.14], [0.96, 7.98, 9.64], [3.66, 8.9, 0.68], [3.56, 3.56, 9.74], [9.95, 6.61, 3.93], [0.47, 3.99, 7.05], [6.62, 3.79, 6.58], [3.48, 7.79, 6.11], [0.27, 5.31, 9.46], [1.11, 2.7, 9.8], [8.21, 5.28, 1.16], [6.91, 8.14, 4.88], [5.02, 3.4, 1.19], [5.9, 1.36, 6.0], [8.15, 7.93, 2.13], [8.9, 9.44, 6.85], [2.38, 5.5, 4.43], [8.12, 3.66, 4.24], [5.9, 9.6, 7.28], [8.71, 10.18, 0.79], [7.37, 5.98, 3.56], [5.7, 3.46, 3.69], [8.41, 6.05, 9.41]], "Ta": [[6.19, 7.54, 3.13], [1.05, 0.73, 3.45], [9.63, 0.26, 5.85], [4.6, 2.01, 10.28]], "Ti": [[2.29, 9.35, 6.09], [0.38, 8.02, 3.26], [3.1, 7.12, 4.24], [10.33, 9.22, 0.38], [10.23, 7.04, 8.87], [1.07, 3.04, 1.09], [4.02, 1.8, 6.52], [4.53, 9.5, 9.74]]}}, "density": {"method": "The volume that VASP's r²SCAN+rVV10 gave after the learned potential's quench.", "known_error": "It was 4% from the measured density (root mean square) in 45 oxide glasses and dense films.", "g_per_cm3": 8.27}, "thermal_conductivity": {"method": "Calculated by the harmonic theory of Allen and Feldman, in r²SCAN+rVV10 without spin, by our plane-wave PAW DFT code. That relaxed the cell's atoms again at its volume, to 0.003 eV/Å, and found its force constants by perturbation theory, at 500 eV and Γ. They were interpolated to 4×4×4 wavevectors, with the long-ranged forces of the Born charges. A mode's diffusivity sums its couplings to the others by the heat flux, and we gave that sum's delta function a Gaussian's standard deviation of 1.1 meV, which is four spacings of the lower half of the modes. The modes have Bose–Einstein statistics, and the structure is frozen at every temperature. Anharmonicity, the long free paths of sound waves, any electrons' heat and a film's interfaces are left out.", "known_error": "It usually reads low, and it failed its check on films. For about 55 bulk oxide glasses at room temperature, it gave a median 0.8 of the measured value, and 0.65 to 1.1 for eight in ten. About a quarter of those were measured as diffusivities, which we multiplied by our own heat capacities. For 19 oxide and nitride films the median was 0.8 too, but that range was 0.5 to 1.6, and it predicted the changes between one laboratory's films no better than assuming none. In–Zn and In–Ga–Zn oxides read 0.45 to 0.75, and no oxide of Hf or Zr could be checked. Other temperatures are nearly unchecked, and the cold values can be much lower still, as Si₃N₄'s was at 100 K.", "at_300_k_w_per_m_k": 0.877, "along_x_y_and_z_at_300_k_w_per_m_k": [0.838, 0.886, 0.907], "by_temperature_w_per_m_k": {"100 K": 0.406, "150 K": 0.575, "200 K": 0.707, "250 K": 0.805, "300 K": 0.877, "400 K": 0.968, "500 K": 1.02, "600 K": 1.05}}, "dielectric_response": {"method": "Perturbation theory in r²SCAN+rVV10 by our DFT code, on a shifted 2×2×2 mesh, with the ions' part from the harmonic modes at Γ. One soft mode can dominate that part in a cell.", "known_error": "These weren't themselves checked against measurements. In 356 oxide cells both constants were a median 2% above those of a method in VASP, whose static constant erred by about 25% against measured oxides. That one was 1.6 to 1.8 times too high for five of nine films with much La or Zr, and only 0.4 to 0.6 of the four highest measured constants, those of Nb₂O₅, SrTa₂O₆, LaLuO₃ and a bismuth borate.", "electronic_dielectric_constant": 4.74, "static_dielectric_constant": 19.7, "mean_born_charges_e": {"Hf": 5.19, "O": -2.51, "Ta": 5.96, "Ti": 4.69}}, "run_times": ["r²SCAN+rVV10 relaxation, perturbation theory with a field and Allen–Feldman sums in our DFT code (101 atoms): 776 s on 16 vCPUs (AMD EPYC)."]}